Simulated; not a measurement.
{"formula": "HgCd4S5", "space_group": "R3m", "property": "dielectric response", "method": {"name": "r²SCAN perturbation theory for the field, and r²SCAN+rVV10 finite displacements for the vibrations, at 0 K", "program": "dft", "known_error": "In our tests against measurements, in r²SCAN, electronic permittivities of main-group and closed-shell compounds were typically 4% too high (65 crystals), and static ones under 20 were 4% off (85, mostly measured at room temperature)."}, "notes": ["In our tests on crystals that have gaps under 1.5 eV and no Pb or Bi, the electronic permittivity was up to 40% off.", "The indices and the reflectance, at normal incidence, hold well below the gap and above the vibrations, and the polarisability is by Clausius and Mossotti's relation. A single permittivity is a mean over directions, and the single index and the reflectance follow from the mean electronic permittivity. The principal indices are listed lowest first, and the birefringence is their spread.", "Tensors have x along a and y in the plane of a and b, and a Born tensor is that of the atom at its site's listed position, with a row for each direction of the field. An element's sites are numbered in the structure's order.", "The listed frequencies are harmonic, at Γ and transverse, with each degenerate set given once. Stability away from Γ wasn't calculated.", "The static permittivity is for a cell that keeps its shape, so it leaves out any part from a piezoelectric strain.", "The values leave out spin–orbit coupling.", "The remaining notes are on the crystal's structure and ground state.", "Without spin–orbit coupling, a narrow gap in r²SCAN+rVV10 of a compound of Sb, Te, Hg or Tl can be too wide as well as too narrow."], "caution": "Some of these results are doubtful; see the notes after them.", "values": {"static_permittivity": 10.9, "electronic_permittivity": 6.19, "ionic_permittivity": 4.74, "refractive_index": 2.49, "principal_refractive_indices": [2.455, 2.504, 2.504], "birefringence": 0.048, "reflectance_below_the_gap": 0.182, "electronic_polarisability_Å3_per_formula_unit": 38.0, "static_permittivity_tensor": [[11.3, 0, 0], [0, 11.3, 0], [0, 0, 10.1]], "electronic_permittivity_tensor": [[6.27, 0, 0], [0, 6.27, 0], [0, 0, 6.03]], "born_charges_e": [{"site": "Hg", "mean": 2.62, "tensor": [[2.82, 0, 0], [0, 2.82, 0], [0, 0, 2.21]]}, {"site": "Cd1", "mean": 2.24, "tensor": [[2.18, 0, 0], [0, 2.18, 0], [0, 0, 2.35]]}, {"site": "Cd2", "mean": 2.2, "tensor": [[2.19, 0, 0], [0, 2.19, 0], [0, 0, 2.22]]}, {"site": "Cd3", "mean": 2.2, "tensor": [[2.17, 0, 0], [0, 2.17, 0], [0, 0, 2.26]]}, {"site": "Cd4", "mean": 2.24, "tensor": [[2.19, 0, 0], [0, 2.19, 0], [0, 0, 2.35]]}, {"site": "S1", "mean": -2.21}, {"site": "S2", "mean": -2.25, "tensor": [[-2.22, 0, 0], [0, -2.22, 0], [0, 0, -2.33]]}, {"site": "S3", "mean": -2.25, "tensor": [[-2.2, 0, 0], [0, -2.2, 0], [0, 0, -2.34]]}, {"site": "S4", "mean": -2.54, "tensor": [[-2.74, 0, 0], [0, -2.74, 0], [0, 0, -2.15]]}, {"site": "S5", "mean": -2.25, "tensor": [[-2.19, 0, 0], [0, -2.19, 0], [0, 0, -2.36]]}], "infrared_active_frequencies_cm-1": [20, 27, 32, 38, 70, 83, 115, 130, 197, 222, 236, 242, 249, 252, 286, 295, 299], "permittivity_that_each_adds": [0.4, 0.0, 0.06, 0.0, 0.01, 0.0, 0.02, 0.0, 1.56, 1.31, 1.28, 0.0, 0.08, 0.0, 0.03, 0.0, 0.0], "other_optical_frequencies_cm-1": [299], "highest_polar_longitudinal_frequency_cm-1": 299}, "structure": {"cell": {"a": 4.144, "c": 50.699}, "sites": [["Hg", "3a", 0, 0, 0], ["Cd", "3a", 0, 0, 0.1997], ["Cd", "3a", 0, 0, 0.3999], ["Cd", "3a", 0, 0, 0.5995], ["Cd", "3a", 0, 0, 0.7999], ["S", "3a", 0, 0, 0.0503], ["S", "3a", 0, 0, 0.2497], ["S", "3a", 0, 0, 0.45], ["S", "3a", 0, 0, 0.6494], ["S", "3a", 0, 0, 0.8499]], "relaxed_in": "r²SCAN+rVV10", "starting_structure": "a calculated one from the Alexandria database"}, "ground_state": {"method": "r²SCAN+rVV10", "program": "dft", "energy_above_hull_meV_per_atom": 12, "magnetic_order": "none"}, "notes_on_the_results": {"notes": ["The least direct gap is only 0.92 eV in r²SCAN, whose gaps are usually too narrow, so the electronic permittivity and the figures that follow from it may be too large. In our tests r²SCAN's ε∞ was 7% above measurement in GaAs, but 29% in Cu₂O, whose band edge has d states.", "Of the 4.74 that the ions add to the mean permittivity, 1.56 comes from the vibration at 197 cm⁻¹ (kinetic energy 89% S), 1.31 from that at 222 cm⁻¹ (79% S and 19% Cd) and 1.28 from that at 236 cm⁻¹ (79% S and 21% Cd). The lowest vibration that adds 0.1 or more is at 20 cm⁻¹ (61% Hg, 26% Cd and 12% S), and adds 0.40. The polar vibrations' mean frequency, weighted by what each adds and taken over inverse squares, is 64 cm⁻¹.", "The lowest optical vibration's kinetic energy is 61% Hg, 26% Cd and 12% S, and the highest one's 94% S."]}, "run_times": {"this_property": ["r²SCAN+rVV10 finite-difference Γ-point phonons with their ground state (10 atoms, 121 k-points): 62 s on 16 vCPUs (AMD EPYC).", "r²SCAN DFPT permittivity and Born charges with their ground state (10 atoms, 121 k-points, 1,323-point k-mesh for the density and further k-points of its own for the field's response): 2.7 min on 16 vCPUs (Intel Xeon).", "Together these used 60 vCPU-minutes."]}}